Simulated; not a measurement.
{"series": "dissociative adsorption, as the cover of the other sites changes (reaction: SiH₃CH₃(g) → SiH₂CH₃* + H*; crystal: Si; face: (001)-2×1; at neighbouring atoms of two dimers in one row (bare Si and bare Si))", "what_changes": "the cover of the other sites", "about": "These values are gathered from the members' own records, and the series may have further members that aren't given here. A pair of members is compared in the methods that have both. The methods disagree on it if two put it in opposite orders, each by more than any stated margin, and it's otherwise too close to tell if one is within that margin. Signs are counted likewise. A percentage is null where the mean size is within the margin. Agreement between methods doesn't show that they're right.", "quantities": [{"quantity": "the barrier from the lowest earlier minimum on the surface to the saddle, in eV", "methods_and_checks": ["Plane-wave PAW DFT on slabs in the DFT code, with no zero-point terms. A learned potential proposed the structures, r²SCAN+rVV10 converged them, and any other method is a single point on those. This sort of step missed our check against measurements. Against 3 measured activation energies of hydrides' and HCl's sticking on Si(001) and Ge(001), with zero-point terms added and the lowest of our mechanisms for each, r²SCAN+rVV10 was off by 0.33 eV on average (98% of their mean size), and too low in each. On the same structures the error was 0.26 eV (77%) in HSE06-D3(BJ), 0.21 eV (62%) in rev-vdW-DF2, 0.19 eV (57%) in RPBE. An apparent activation energy of sticking is only a rough measure of the saddle's energy from the gas. RPBE has no dispersion term, so can put a state that dispersion binds, as it does a large adsorbed molecule, far too high. The methods' agreement is therefore also counted without it."], "members": [{"member": "H", "r²SCAN+rVV10": 0.1, "HSE06-D3(BJ)": 0.14, "rev-vdW-DF2": 0.09, "RPBE": 0.04}, {"member": "none", "note": "Its own record lists a doubt.", "r²SCAN+rVV10": 0.51, "HSE06-D3(BJ)": 0.58, "rev-vdW-DF2": 0.47, "RPBE": 0.34}], "agreement": {"margin": 0.03, "all methods but RPBE": {"on_each_member's_sign": {"agree": 2, "disagree": 0}, "on_each_pair's_order": {"agree": 1, "disagree": 0}}, "all methods": {"on_each_member's_sign": {"agree": 2, "disagree": 0}, "on_each_pair's_order": {"agree": 1, "disagree": 0}}, "HSE06-D3(BJ) against r²SCAN+rVV10": {"on_each_member's_sign": {"agree": 2, "disagree": 0}, "on_each_pair's_order": {"agree": 1, "disagree": 0}, "mean_difference": 0.055, "mean_absolute_difference_as_percent_of_the_mean_size": 18.0, "mean_absolute_difference_in_changes_between_members_as_percent_of_their_mean_size": 7.3}, "rev-vdW-DF2 against r²SCAN+rVV10": {"on_each_member's_sign": {"agree": 2, "disagree": 0}, "on_each_pair's_order": {"agree": 1, "disagree": 0}, "mean_difference": -0.025, "mean_absolute_difference_as_percent_of_the_mean_size": 8.2, "mean_absolute_difference_in_changes_between_members_as_percent_of_their_mean_size": 7.3}, "RPBE against r²SCAN+rVV10": {"on_each_member's_sign": {"agree": 2, "disagree": 0}, "on_each_pair's_order": {"agree": 1, "disagree": 0}, "mean_difference": -0.115, "mean_absolute_difference_as_percent_of_the_mean_size": 37.7, "mean_absolute_difference_in_changes_between_members_as_percent_of_their_mean_size": 26.8}}}, {"quantity": "the largest rise on the whole way from the reactants to the products, any desorption included, in eV", "methods_and_checks": ["Plane-wave PAW DFT on slabs in the DFT code, with no zero-point terms. A learned potential proposed the structures, r²SCAN+rVV10 converged them, and any other method is a single point on those. This sort of step missed our check against measurements. Against 3 measured activation energies of hydrides' and HCl's sticking on Si(001) and Ge(001), with zero-point terms added and the lowest of our mechanisms for each, r²SCAN+rVV10 was off by 0.33 eV on average (98% of their mean size), and too low in each. On the same structures the error was 0.26 eV (77%) in HSE06-D3(BJ), 0.21 eV (62%) in rev-vdW-DF2, 0.19 eV (57%) in RPBE. An apparent activation energy of sticking is only a rough measure of the saddle's energy from the gas. RPBE has no dispersion term, so can put a state that dispersion binds, as it does a large adsorbed molecule, far too high. The methods' agreement is therefore also counted without it."], "members": [{"member": "H", "r²SCAN+rVV10": 0.1, "HSE06-D3(BJ)": 0.14, "rev-vdW-DF2": 0.09, "RPBE": 0.12}, {"member": "none", "note": "Its own record lists a doubt.", "r²SCAN+rVV10": 0.51, "HSE06-D3(BJ)": 0.58, "rev-vdW-DF2": 0.47, "RPBE": 0.41}], "agreement": {"margin": 0.03, "all methods but RPBE": {"on_each_member's_sign": {"agree": 2, "disagree": 0}, "on_each_pair's_order": {"agree": 1, "disagree": 0}}, "all methods": {"on_each_member's_sign": {"agree": 2, "disagree": 0}, "on_each_pair's_order": {"agree": 1, "disagree": 0}}, "HSE06-D3(BJ) against r²SCAN+rVV10": {"on_each_member's_sign": {"agree": 2, "disagree": 0}, "on_each_pair's_order": {"agree": 1, "disagree": 0}, "mean_difference": 0.055, "mean_absolute_difference_as_percent_of_the_mean_size": 18.0, "mean_absolute_difference_in_changes_between_members_as_percent_of_their_mean_size": 7.3}, "rev-vdW-DF2 against r²SCAN+rVV10": {"on_each_member's_sign": {"agree": 2, "disagree": 0}, "on_each_pair's_order": {"agree": 1, "disagree": 0}, "mean_difference": -0.025, "mean_absolute_difference_as_percent_of_the_mean_size": 8.2, "mean_absolute_difference_in_changes_between_members_as_percent_of_their_mean_size": 7.3}, "RPBE against r²SCAN+rVV10": {"on_each_member's_sign": {"agree": 2, "disagree": 0}, "on_each_pair's_order": {"agree": 1, "disagree": 0}, "mean_difference": -0.04, "mean_absolute_difference_as_percent_of_the_mean_size": 19.7, "mean_absolute_difference_in_changes_between_members_as_percent_of_their_mean_size": 29.3}}}, {"quantity": "the saddle's energy from the gas, in eV", "methods_and_checks": ["Plane-wave PAW DFT on slabs in the DFT code, with no zero-point terms. A learned potential proposed the structures, r²SCAN+rVV10 converged them, and any other method is a single point on those. This sort of step missed our check against measurements. Against 3 measured activation energies of hydrides' and HCl's sticking on Si(001) and Ge(001), with zero-point terms added and the lowest of our mechanisms for each, r²SCAN+rVV10 was off by 0.33 eV on average (98% of their mean size), and too low in each. On the same structures the error was 0.26 eV (77%) in HSE06-D3(BJ), 0.21 eV (62%) in rev-vdW-DF2, 0.19 eV (57%) in RPBE. An apparent activation energy of sticking is only a rough measure of the saddle's energy from the gas. RPBE has no dispersion term, so can put a state that dispersion binds, as it does a large adsorbed molecule, far too high. The methods' agreement is therefore also counted without it."], "members": [{"member": "H", "r²SCAN+rVV10": -0.2, "HSE06-D3(BJ)": -0.3, "rev-vdW-DF2": -0.39, "RPBE": 0.12}, {"member": "none", "note": "Its own record lists a doubt.", "r²SCAN+rVV10": -0.1, "HSE06-D3(BJ)": -0.16, "rev-vdW-DF2": -0.08, "RPBE": 0.41}], "agreement": {"margin": 0.03, "all methods but RPBE": {"on_each_member's_sign": {"agree": 2, "disagree": 0}, "on_each_pair's_order": {"agree": 1, "disagree": 0}}, "all methods": {"on_each_member's_sign": {"agree": 0, "disagree": 2}, "on_each_pair's_order": {"agree": 1, "disagree": 0}}, "HSE06-D3(BJ) against r²SCAN+rVV10": {"on_each_member's_sign": {"agree": 2, "disagree": 0}, "on_each_pair's_order": {"agree": 1, "disagree": 0}, "mean_difference": -0.08, "mean_absolute_difference_as_percent_of_the_mean_size": 53.3, "mean_absolute_difference_in_changes_between_members_as_percent_of_their_mean_size": 40.0}, "rev-vdW-DF2 against r²SCAN+rVV10": {"on_each_member's_sign": {"agree": 2, "disagree": 0}, "on_each_pair's_order": {"agree": 1, "disagree": 0}, "mean_difference": -0.085, "mean_absolute_difference_as_percent_of_the_mean_size": 70.0, "mean_absolute_difference_in_changes_between_members_as_percent_of_their_mean_size": 210.0}, "RPBE against r²SCAN+rVV10": {"on_each_member's_sign": {"agree": 0, "disagree": 2}, "on_each_pair's_order": {"agree": 1, "disagree": 0}, "mean_difference": 0.415, "mean_absolute_difference_as_percent_of_the_mean_size": 276.7, "mean_absolute_difference_in_changes_between_members_as_percent_of_their_mean_size": 190.0}}}, {"quantity": "the adsorption energy, in eV", "methods_and_checks": ["Plane-wave PAW DFT on slabs in the DFT code, with no zero-point terms. A learned potential proposed the structures, r²SCAN+rVV10 converged them, and any other method is a single point on those. This sort of step missed our check against measurements. Against 3 measured activation energies of hydrides' and HCl's sticking on Si(001) and Ge(001), with zero-point terms added and the lowest of our mechanisms for each, r²SCAN+rVV10 was off by 0.33 eV on average (98% of their mean size), and too low in each. On the same structures the error was 0.26 eV (77%) in HSE06-D3(BJ), 0.21 eV (62%) in rev-vdW-DF2, 0.19 eV (57%) in RPBE. An apparent activation energy of sticking is only a rough measure of the saddle's energy from the gas. RPBE has no dispersion term, so can put a state that dispersion binds, as it does a large adsorbed molecule, far too high. The methods' agreement is therefore also counted without it."], "members": [{"member": "H", "r²SCAN+rVV10": -0.3, "HSE06-D3(BJ)": -0.44, "rev-vdW-DF2": -0.48, "RPBE": 0.08}, {"member": "none", "note": "Its own record lists a doubt.", "r²SCAN+rVV10": -0.61, "HSE06-D3(BJ)": -0.74, "rev-vdW-DF2": -0.55, "RPBE": 0.08}], "agreement": {"margin": 0.03, "all methods but RPBE": {"on_each_member's_sign": {"agree": 2, "disagree": 0}, "on_each_pair's_order": {"agree": 1, "disagree": 0}}, "all methods": {"on_each_member's_sign": {"agree": 0, "disagree": 2}, "on_each_pair's_order": {"agree": 0, "disagree": 0, "too_close_to_tell": 1}}, "HSE06-D3(BJ) against r²SCAN+rVV10": {"on_each_member's_sign": {"agree": 2, "disagree": 0}, "on_each_pair's_order": {"agree": 1, "disagree": 0}, "mean_difference": -0.135, "mean_absolute_difference_as_percent_of_the_mean_size": 29.7, "mean_absolute_difference_in_changes_between_members_as_percent_of_their_mean_size": 3.2}, "rev-vdW-DF2 against r²SCAN+rVV10": {"on_each_member's_sign": {"agree": 2, "disagree": 0}, "on_each_pair's_order": {"agree": 1, "disagree": 0}, "mean_difference": -0.06, "mean_absolute_difference_as_percent_of_the_mean_size": 26.4, "mean_absolute_difference_in_changes_between_members_as_percent_of_their_mean_size": 77.4}, "RPBE against r²SCAN+rVV10": {"on_each_member's_sign": {"agree": 0, "disagree": 2}, "on_each_pair's_order": {"agree": 0, "disagree": 0, "too_close_to_tell": 1}, "mean_difference": 0.535, "mean_absolute_difference_as_percent_of_the_mean_size": 117.6, "mean_absolute_difference_in_changes_between_members_as_percent_of_their_mean_size": 100.0}}}, {"quantity": "the reaction energy, in eV", "methods_and_checks": ["Plane-wave PAW DFT on slabs in the DFT code, with no zero-point terms. A learned potential proposed the structures, r²SCAN+rVV10 converged them, and any other method is a single point on those. This sort of step missed our check against measurements. Against 3 measured activation energies of hydrides' and HCl's sticking on Si(001) and Ge(001), with zero-point terms added and the lowest of our mechanisms for each, r²SCAN+rVV10 was off by 0.33 eV on average (98% of their mean size), and too low in each. On the same structures the error was 0.26 eV (77%) in HSE06-D3(BJ), 0.21 eV (62%) in rev-vdW-DF2, 0.19 eV (57%) in RPBE. An apparent activation energy of sticking is only a rough measure of the saddle's energy from the gas. RPBE has no dispersion term, so can put a state that dispersion binds, as it does a large adsorbed molecule, far too high. The methods' agreement is therefore also counted without it."], "members": [{"member": "H", "r²SCAN+rVV10": -2.49, "HSE06-D3(BJ)": -2.64, "rev-vdW-DF2": -2.47, "RPBE": -1.97}, {"member": "none", "note": "Its own record lists a doubt.", "r²SCAN+rVV10": -2.19, "HSE06-D3(BJ)": -2.21, "rev-vdW-DF2": -1.79, "RPBE": -1.37}], "agreement": {"margin": 0.03, "all methods but RPBE": {"on_each_member's_sign": {"agree": 2, "disagree": 0}, "on_each_pair's_order": {"agree": 1, "disagree": 0}}, "all methods": {"on_each_member's_sign": {"agree": 2, "disagree": 0}, "on_each_pair's_order": {"agree": 1, "disagree": 0}}, "HSE06-D3(BJ) against r²SCAN+rVV10": {"on_each_member's_sign": {"agree": 2, "disagree": 0}, "on_each_pair's_order": {"agree": 1, "disagree": 0}, "mean_difference": -0.085, "mean_absolute_difference_as_percent_of_the_mean_size": 3.6, "mean_absolute_difference_in_changes_between_members_as_percent_of_their_mean_size": 43.3}, "rev-vdW-DF2 against r²SCAN+rVV10": {"on_each_member's_sign": {"agree": 2, "disagree": 0}, "on_each_pair's_order": {"agree": 1, "disagree": 0}, "mean_difference": 0.21, "mean_absolute_difference_as_percent_of_the_mean_size": 9.0, "mean_absolute_difference_in_changes_between_members_as_percent_of_their_mean_size": 126.7}, "RPBE against r²SCAN+rVV10": {"on_each_member's_sign": {"agree": 2, "disagree": 0}, "on_each_pair's_order": {"agree": 1, "disagree": 0}, "mean_difference": 0.67, "mean_absolute_difference_as_percent_of_the_mean_size": 28.6, "mean_absolute_difference_in_changes_between_members_as_percent_of_their_mean_size": 100.0}}}]}